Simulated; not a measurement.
{"formula": "KBaCo2Br8", "space_group": "P-1", "property": "magnetic ground state among collinear orders", "method": {"name": "r²SCAN+U+rVV10 (U = 2.3 eV on Co)", "program": "dft", "known_error": "On oxides and halides with a U in our tests, it told rightly whether a magnet has a net moment or is an antiferromagnet in 158 of 184, missed measured ordered moments by 0.3 μB on average, and gave an order to 10 of 11 that really have none. Its competing phases and elements may have used any of our builds. Put on one zero, their energies agreed within 0.13 meV per atom in nine of ten, but about one magnetic run in fifty ended in another state."}, "notes": ["The moments are spins alone, and a site's is that within a sphere whose radius is about 0.4 of its atom's shortest bond.", "A label such as Br3 counts that element's sites, in the structure's order.", "With a U, an order of the d orbitals can distort a crystal far more than it really does."], "caution": "Some of these results are doubtful; see the notes after them.", "structure": {"cell": {"a": 5.82, "b": 7.139, "c": 10.326, "alpha": 99.18, "beta": 99.5, "gamma": 112.36}, "sites": [["K", "1a", 0, 0, 0], ["Ba", "1f", 0.5, 0, 0.5], ["Co", "2i", 0.168, 0.5055, 0.7557], ["Br", "2i", 0.1129, 0.1525, 0.6732], ["Br", "2i", 0.2198, 0.4927, 0.3662], ["Br", "2i", 0.2531, 0.5093, 0.003], ["Br", "2i", 0.4766, 0.858, 0.7841]], "relaxed_in": "r²SCAN+U+rVV10 (U = 2.3 eV on Co)", "starting_structure": "a calculated one from the Alexandria database"}, "values": {"magnetic_order": "antiferromagnetic", "kind_of_order_is_decided_in_this_method": true, "net_moment_μB_per_formula_unit": 0.0, "site_moments_μB": {"Co": [2.6, -2.6], "Br3": [0.05, -0.05], "Br2": [0.05, -0.05], "Br4": [0.04, -0.04], "Br1": [0.04, -0.04]}, "list_of_orders": [{"order": "the ground state's order (spins opposed in none of the Co–Co pairs at 5.30 Å, all at 5.71 Å, all at 5.82 Å, none at 5.86 Å and all at 7.14 Å)", "energy_meV_per_magnetic_atom": -14.4}, {"order": "spins opposed in none of the Co–Co pairs at 5.30 Å, none at 5.71 Å, all at 5.82 Å, all at 5.86 Å and all at 7.14 Å", "energy_meV_per_magnetic_atom": -13.6}, {"order": "spins opposed in all of the Co–Co pairs at 5.30 Å, none at 5.71 Å, all at 5.82 Å, all at 5.86 Å and all at 7.14 Å", "energy_meV_per_magnetic_atom": -13.3}, {"order": "spins opposed in all of the Co–Co pairs at 5.30 Å, all at 5.71 Å, all at 5.82 Å, none at 5.86 Å and all at 7.14 Å", "energy_meV_per_magnetic_atom": -2.8}, {"order": "parallel spins", "energy_meV_per_magnetic_atom": 0}]}, "ground_state": {"method": "r²SCAN+U+rVV10", "program": "dft", "energy_above_hull_meV_per_atom": 90}, "notes_on_the_results": {"notes": ["By their coarse meshes of k-points, the list's energies can be several meV off.", "The crystal's relaxation began in space group R-3 with 12 atoms in the primitive cell, and didn't keep that symmetry.", "Spins are parallel out to 5.30 Å, and opposed in all of the Co–Co pairs at 5.71 Å and in all at 5.82 Å. The spins form alternating (1 1 −1) layers, 3.6 Å apart.", "This is the lowest state found from 22 collinear starts. The list's distances and energies, per Co, are from rougher runs with fewer k-points, on the structure relaxed from parallel spins. With the full k-points, and relaxed only where that promised a gain, this state lies 2.1 meV per Co below parallel spins. Relaxing this order promised next to no gain, so its structure is the one to which the parallel start relaxed. The list leaves out further states, from −2.8 up. In the list, the state at 0 is a metal.", "The electrons with a U may settle in several states, and this is the lowest that a search found in this cell. The orbitals with a U have less symmetry than the starting structure, and the atoms were free to follow.", "The crystal comes out as a metal with its U, which suits insulators: a U favours moments, and an order of charges or orbitals that would open a gap can be missed."]}}